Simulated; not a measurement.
{"formula": "CaZrO3", "space_group": "R-3", "property": "lattice thermal conductivity", "of": {"temperature_K": 600}, "method": {"name": "the phonons' Boltzmann equation with three-phonon, four-phonon and isotope scattering, and wave-like tunnelling between branches, on forces from r²SCAN", "program": "The DFT code, phono3py 4.13 and FourPhonon 1.3, with our own scripts for the force constants", "known_error": "In our test of r²SCAN near 300 K on 7 crystals with such strongly damped phonons, it was typically a factor of 1.4 from the measured value, and mostly too low."}, "notes": ["The crystal is taken as perfectly ordered, and any mixing of its elements on one kind of site, as in a solid solution, would usually lower the conductivity, and greatly if their masses differ widely.", "The conductivity is a mean over directions, for the perfect lattice as it is at 0 K, whether or not that survives to this temperature.", "The force constants were fitted to the forces in 142 randomly displaced supercells, with Born charges found by perturbation theory with r²SCAN.", "The strongest bonds set the cubic forces' share, which says little of a loosely held atom.", "The carriers' medians are weighted by the heat that each mode carries, and that of the free path needn't be the product of the other two. These medians follow whichever modes still carry the heat, so more scattering can raise them.", "Branches are counted from the lowest at each wavevector.", "The phonons' mesh has 1,089 wavevectors, and a listed mode's share of the heat is that of all its equivalent wavevectors together. The modes nearest Γ also stand for the longer waves that the mesh misses, so their shares, and those of the lowest frequencies, depend on the mesh.", "Tunnelling between branches is in the conductivity, and is left out of the shares of the heat and of the medians.", "Wavevectors q are in the reciprocal axes of the conventional cell.", "The remaining notes are on the crystal's structure and ground state.", "The gap in r²SCAN is typically 20 to 30% too narrow, by our tests."], "caution": "Some of these results are doubtful; see the notes after them.", "structure": {"cell": {"a": 5.58, "c": 15.2}, "sites": [["Ca", "6c", 0, 0, 0.1387], ["Zr", "6c", 0, 0, 0.3514], ["O", "18f", 0.0214, 0.3903, 0.923]], "relaxed_in": "r²SCAN", "starting_structure": "a calculated one from the Open Quantum Materials Database"}, "values": {"conductivity_W_per_m_K": 5.0, "conductivity_by_axis_W_per_m_K": {"a": 5.5, "b": 5.5, "c": 4.1}, "isotopically_pure_conductivity_W_per_m_K": 5.1, "conductivity_in_100_nm_grains_W_per_m_K": 3.7, "conductivity_by_axis_within_one_100_nm_grain_W_per_m_K": {"a": 4.1, "b": 4.1, "c": 3.0}, "frequency_below_which_heat_is_carried_in_100_nm_grains_cm-1": {"50%": 90, "90%": 241}, "percent_of_heat_by_the_lowest_three_branches_in_100_nm_grains": 71, "lattice_thermal_diffusivity_mm2_per_s": 1.8, "isochoric_heat_capacity_MJ_per_m3_K": 2.84, "heat_carriers": {"median_free_path_nm": 28, "median_speed_km_per_s": 3.5, "median_lifetime_ps": 6.6, "percent_of_heat_capacity_that_carries_half_the_heat": 0.63}, "frequency_below_which_heat_is_carried_cm-1": {"50%": 70, "90%": 217}, "percent_of_heat_by_frequency_cm-1": {"0 to 50": 35, "50 to 100": 35, "100 to 150": 11, "150 to 200": 6, "200 to 250": 7, "250 to 300": 2, "over 300": 4}, "percent_of_heat_by_branch": {"1": 22, "2": 30, "3": 27, "4": 1, "5": 2, "6": 3, "7 to 30": 14}, "modes_that_carry_the_most_heat": [{"branch": 3, "at": "q = (1/11, 0, 0)", "equivalent_wavevectors": 6, "frequency_cm-1": 49, "speed_km_per_s": 7.7, "lifetime_ps": 25, "percent_of_heat": 8.9}, {"branch": 2, "at": "q = (1/11, 0, 1/3)", "equivalent_wavevectors": 6, "frequency_cm-1": 37, "speed_km_per_s": 3.8, "lifetime_ps": 42, "percent_of_heat": 3.7}, {"branch": 2, "at": "q = (1/11, 0, 0)", "equivalent_wavevectors": 6, "frequency_cm-1": 26, "speed_km_per_s": 4.2, "lifetime_ps": 32, "percent_of_heat": 3.4}, {"branch": 1, "at": "q = (0, 1/11, 1/3)", "equivalent_wavevectors": 6, "frequency_cm-1": 35, "speed_km_per_s": 4.0, "lifetime_ps": 33, "percent_of_heat": 3.2}, {"branch": 1, "at": "q = (1/11, 0, 0)", "equivalent_wavevectors": 6, "frequency_cm-1": 21, "speed_km_per_s": 3.4, "lifetime_ps": 38, "percent_of_heat": 2.8}, {"branch": 3, "at": "q = (0, 0, 1/3)", "equivalent_wavevectors": 2, "frequency_cm-1": 45, "speed_km_per_s": 6.0, "lifetime_ps": 24, "percent_of_heat": 2.4}, {"branch": 3, "at": "q = (1/11, 0, 1/3)", "equivalent_wavevectors": 6, "frequency_cm-1": 66, "speed_km_per_s": 6.8, "lifetime_ps": 7.6, "percent_of_heat": 2.2}, {"branch": 2, "at": "q = (0, 1/11, 1/3)", "equivalent_wavevectors": 6, "frequency_cm-1": 38, "speed_km_per_s": 4.0, "lifetime_ps": 22, "percent_of_heat": 2.1}], "heat_capacity_weighted_anharmonic_linewidth_percent_of_frequency": 4.1, "cubic_forces_at_classical_thermal_displacements_percent_of_harmonic": 20, "four_phonon_percent_of_heat_carrying_phonons_scattering": 8, "tunnelling_percent_of_conductivity": 11}, "ground_state": {"method": "r²SCAN", "program": "dft", "energy_above_hull_meV_per_atom": 17, "magnetic_order": "none"}, "notes_on_the_results": {"notes": ["The conductivity would be 8% higher without four-phonon scattering, and unchanged in the relaxation-time approximation.", "Our own correction for the longest sound waves, which phono3py's mesh samples poorly, gives 12% of the conductivity.", "The grains' walls are taken to scatter every phonon. The conductivity in grains includes 0.57 W/(m K) of tunnelling, which was calculated again with the walls' scattering added to the modes' widths. The values by axis within one grain include tunnelling.", "Tunnelling isn't calculated again for the mean values without four-phonon scattering and with one isotope of each element, but is held at 0.57 W/(m K).", "By the fitted force constants, the lowest optical mode at Γ is 162 cm⁻¹, moving the atoms mostly along c, with 83% of its kinetic energy on Zr and 16% on Ca; and the lowest mode of the waves that double the cell, at q = (1/2, 0, 1/2), is 85 cm⁻¹, moving the atoms mostly perpendicular to c, with 50% of its kinetic energy on Zr, 32% on O and 19% on Ca. A mode can be low because its atoms are heavy, so these shares needn't show which atom is held most loosely.", "At 600 K its phonons are strongly damped. Heat then also shifts their frequencies, which is left out, and can change the value by a third or more.", "A separate calculation of its harmonic spectrum, by frozen waves, found no imaginary mode at its own wavevectors.", "The remaining notes are on the crystal's structure and ground state.", "The crystal lies 17 meV per atom above another structure of this formula, a measured one (COD 1532747) in space group Pnma."]}, "run_times": {"this_property": ["Drawing of randomly displaced supercells: 3 s on 4 vCPUs (Intel Xeon).", "r²SCAN single point, 12 runs (50 atoms): from 7 s (2×2×2 k-mesh) to 12 s (12 k-points) on 16 vCPUs (AMD EPYC), summing to 1.8 min.", "r²SCAN single point, 134 runs: from 9 s (30 atoms, 2×2×2 k-mesh) to 26 s (40 atoms, 12 k-points) on 4 vCPUs (AMD EPYC), summing to 36 min.", "r²SCAN DFPT permittivity and Born charges with their ground state (10 atoms, 4×4×4 k-mesh, further k-points of its own for the field's response): 7 s on 16 vCPUs (AMD EPYC).", "phono3py and FourPhonon, phonon Boltzmann transport with three-phonon scattering and randomly sampled four-phonon processes, after a fit of force constants to given forces (10 atoms, 1,089 three-phonon q-points): 5.4 min on 16 vCPUs (AMD EPYC).", "Together these used 4.3 vCPU-hours."]}}